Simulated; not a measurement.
{"material": "amorphous Bi₅₄La₂₆Hf₂₀ oxide", "family": "optical oxide films and glasses", "design": {"base": "Bi", "second": "Hf", "second_percent": 20, "third": "La", "third_percent": 26, "fourth": null, "fourth_percent": 0}, "nominal_atomic_percent": {"Bi": 20.77, "Hf": 7.69, "La": 10.0, "O": 61.54}, "method": "The learned potential PET-MAD-S 1.6 cooled 6 melts of about 100 atoms (starting temperature 4300 to 4500 K) at 95 to 98 K/ps, with its pressure corrected to DFT's, to 45% of their starting temperature, and then to 300 K in a few ps. r²SCAN+rVV10 then relaxed each glass's atoms and volume at 0 K. Springs kept the hot anions from pairing. So fast a quench leaves more disorder than a real glass has, and the composition may really crystallise or unmix. VASP then calculated the cells in r²SCAN+rVV10 at one k-point, without spin. A cell counts as relaxed if no force is over 0.15 eV/Å. A learned potential proposes how the ions follow a strain or a field, and directions in which it slides are pinned. That can leave one cell's modulus a fifth too high. The moduli are Voigt's averages, an upper bound. Neighbours are counted within 1.32 times the cation's usual distance to its three nearest anions, and their means are over the cations. The mean bond length averages each kind of bond's median. The formation energy is from the elements' crystals and molecules, whose runs had their own cutoff and k-meshes, with no correction. ε∞ and the Born charges are plain r²SCAN's. ε∞ and the Born charges are from our DFT code, by perturbation theory on a 3×3×3 mesh, and the ions' part of κ from its r²SCAN+rVV10 forces at one k-point. For the charges and the ions' part, our DFT code first relaxed each cell's atoms and volume again, in r²SCAN+rVV10. ε∞, the other values and any relaxed structure shown are of the cells as VASP had relaxed them. The spectrum is VASP's r²SCAN+U, with a U of 3 eV on La's 4f shell, in Dudarev's form. It is of independent electrons on a 2×2×2 mesh, with the empty bands raised by HSE06's shift from r²SCAN+U's levels. Tauc's line is fitted where α is 30,000 to 200,000 per cm, and no gap is given where it ends well below the cells' lowest transitions. The index is at 633 nm, from our DFT code's ε∞, with that spectrum's dispersion.", "check_against_measurements": {"summary": "Against measurements on dense films and bulk glasses of oxides and oxynitrides, this method's mean error, and its root-mean-square error in a change, were: density 1% low and 5% (45 cases); Young's modulus 18% low and 21% (29 cases); index 1% high and 3% (34 cases); dielectric constant κ 3% low and 37% (76 cases); Tauc gap 13% low and 23% (31 cases, and 1 with no value). Over amorphous materials of all sorts, they were 1% high and 2% for 50 bond lengths, and 1% high and 13% for 53 coordination numbers. No formation energy or thermal conductivity was compared. Those cases had ε∞, the Born charges and the forces from VASP, so the index and κ with our DFT code's haven't been compared with measurements. Those cases had no U on La, so the Tauc gap and the index with it haven't been compared with measurements.", "properties": {"density": {"bar": "met", "least_change_taken_as_resolved": "12%"}, "Young's modulus": {"bar": "missed, with an error in a change of 21% (23% among films), against a bar of 11% and 64% for predicting no change", "least_change_taken_as_resolved": "26%"}, "refractive index": {"bar": "missed, with an error in a change of 4.1% among films, against a bar of 3.5% and 19% for predicting no change", "least_change_taken_as_resolved": "7%"}, "dielectric constant κ": {"bar": "missed, with an error in a change of 37% (45% among films), against a bar of 15% and 90% for predicting no change", "least_change_taken_as_resolved": "57%"}, "Tauc gap": {"bar": "missed, with an error in a change of 23%, against a bar of 9% and 39% for predicting no change", "least_change_taken_as_resolved": "26%"}, "mean bond length": {"bar": "missed, with an error in a change of 2.7% among films, against a bar of 2% and 22% for predicting no change", "least_change_taken_as_resolved": "4%"}, "mean coordination number": {"bar": "missed, with an error in a change of 13% (15% among films), against a bar of 10% and 69% for predicting no change", "least_change_taken_as_resolved": "17%"}}}, "density_g_per_cm3": {"mean": 7.895, "standard_error": 0.075, "cells": 6}, "youngs_modulus_gpa": {"mean": 59.433, "standard_error": 1.826, "cells": 6}, "refractive_index": {"mean": 2.23, "standard_error": 0.015, "cells": 4}, "static_dielectric_constant": {"mean": 23.743, "standard_error": 1.238, "cells": 4}, "tauc_gap_ev": {"mean": 3.29, "standard_error": 0.07, "cells": 4}, "mean_coordination": {"mean": 5.635, "standard_error": 0.036, "cells": 6}, "mean_bond_length_angstrom": {"mean": 2.293, "standard_error": 0.009, "cells": 6}, "formation_energy_ev_per_atom": {"mean": -2.464, "standard_error": 0.02, "cells": 6}, "reuss_lower_bound_on_youngs_modulus_gpa": 52.236, "neighbours": {"Bi": {"O": {"number": 4.742, "median_distance_angstrom": 2.243}}, "Hf": {"O": {"number": 6.065, "median_distance_angstrom": 2.09}}, "La": {"O": {"number": 7.15, "median_distance_angstrom": 2.492}}, "O": {"Bi": {"number": 1.598, "median_distance_angstrom": 2.243}, "Hf": {"number": 0.758, "median_distance_angstrom": 2.09}, "La": {"number": 1.166, "median_distance_angstrom": 2.492}}}, "spectrum": {"note": "Near and below the gap it includes the defect states that so fast a quench leaves.", "photon_energy_ev": [2.3, 2.8, 3.3, 3.8, 4.3, 4.8, 5.3, 5.8, 6.3], "epsilon_2": [0.0, 0.0, 0.029, 0.432, 1.246, 2.37, 3.567, 4.547, 5.323]}, "notes_on_the_results": {"remarks": ["HSE06's highest filled and lowest empty levels at Γ, which may be a defect's, lie 3.47, 3.38, 3.12, 3.17 eV apart in the cells. It puts the six levels on each side of the gap 0.75 eV further apart, on average, than r²SCAN+U does.", "Tauc's line is fitted to the cells' mean r²SCAN+U spectrum of independent electrons, raised by that much, where α is 30,000 to 200,000 cm⁻¹. α first reaches 10,000 cm⁻¹ at 3.50 eV and 100,000 cm⁻¹ at 4.30 eV.", "The cells' own indices are 2.273, 2.228, 2.202, 2.218, and those cells' mean density is 7.845 g/cm³."]}, "run_times": ["r²SCAN response to a field in our DFT code, 8 runs (96 to 104 atoms): 43 to 55 s each on one H100.", "r²SCAN+rVV10 relaxation in our DFT code, 4 runs (96 to 104 atoms): 111 to 319 s each on 8 vCPUs (AMD EPYC, Intel Xeon).", "r²SCAN+rVV10 force constants in our DFT code, along moves proposed by the learned potential PET-MAD-S 1.6, 4 runs (96 to 104 atoms): 187 to 635 s each on 8 vCPUs (AMD EPYC, Intel Xeon)."]}